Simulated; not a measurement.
{"formula": "LaY9In2", "space_group": "P4/mmm", "property": "Bader charges", "method": {"name": "r²SCAN, with Bader's analysis of the density", "program": "our DFT code", "known_error": "In our tests on over 100 crystals, our DFT code's and VASP's mean charges of an element differed by 0.01 e in the median, and by about 0.3 e at most, in perchlorates, where our DFT code's match a calculation with all the electrons."}, "notes": ["Sites are numbered by element in the order of the structure's list, and are given only where an element's atoms differ by 0.05 e or more.", "A Bader charge is not an oxidation state: in a salt it's usually smaller, and in an alloy it also counts how the atoms share the space.", "Our own script averages the atoms' charges, and gives any maximum of the density on a bond between two like atoms of a non-metal or metalloid to those atoms.", "Electrons between the atoms, as in an electride, count as an atom's unless the density has a maximum there.", "The remaining notes are on the crystal's structure and ground state.", "r²SCAN can give a metal moments that are too large, or that the real one lacks, and can choose the wrong order."], "caution": "The crystal's structure or ground state is in some doubt; see the notes after the results.", "values": {"mean_charges_e": {"La": -0.35, "Y": 0.57, "In": -2.26}, "charges_of_unlike_sites_e": {"Y1": 0.27, "Y2": 0.79, "Y3": 0.49, "Y4": 0.58}, "mean_basin_volumes_Å3": {"La": 38.0, "Y": 26.6, "In": 45.5}, "electrons_outside_the_atoms_per_formula_unit": 0.28}, "structure": {"cell": {"a": 4.989, "c": 14.892}, "sites": [["La", "1a", 0, 0, 0], ["Y", "1c", 0.5, 0.5, 0], ["Y", "2e", 0, 0.5, 0.5], ["Y", "2h", 0.5, 0.5, 0.3422], ["Y", "4i", 0, 0.5, 0.1769], ["In", "2g", 0, 0, 0.3388]], "relaxed_in": "r²SCAN", "starting_structure": "a calculated one from the Alexandria database"}, "ground_state": {"method": "r²SCAN", "program": "our DFT code", "energy_above_hull_meV_per_atom": 70, "magnetic_order": "antiferromagnetic", "kind_of_order_is_decided_in_this_method": false}, "notes_on_the_results": {"notes": ["The density has maxima away from the nuclei, whose 0.28 electrons per formula unit belong to no atom.", "The remaining notes are on the crystal's structure and ground state.", "The magnetic order is undecided, since the lowest states are too close to rank with confidence.", "Against the structure on which the magnetic orders were first compared, the lowest one's relaxation strains the crystal by up to 2.1% and shifts atoms by up to 0.05 Å."]}, "run_times": {"this_property": ["Our DFT code, r²SCAN single point with Bader charges (12 atoms, 256 k-points, spin-polarised): 98 s on 16 vCPUs (AMD EPYC)."]}}